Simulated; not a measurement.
{"formula": "C11H10Cu2I2N2S", "space_group": "P-1", "property": "point defect", "of": {"defect": "P on N's site", "site": ["N", "2i", 0.1274, 0.4238, 0.3769]}, "method": {"name": "HSE06 supercell at one k-point, with the atoms held where r²SCAN+rVV10 left them after a search in PBEsol, and corrected for its size", "program": "VASP 6.6.1, with our DFT code for the band gap and the permittivities, and pydefect 0.10.1 for the correction"}, "notes": ["Charges from +2 to −2 were calculated, in a supercell of 112 atoms whose images lie 9.2 Å apart. There, at one mean-value k-point, away from Γ, VASP relaxed 13 defect structures with PBEsol, and then, with r²SCAN+rVV10, the best at each charge that the defect held. A relaxation stops, often at its first step in the second functional, once it is predicted to gain under 4 meV more in the first or 8 meV in the second, and that gain is counted. One that runs out of steps may have up to 50 meV left. The size correction (after Kumagai and Oba) uses a static permittivity of 3.7 to 5.1 by axis. Of two sites it is on the one that is lowest at a charge of 0, by 0.28 eV in PBEsol. Its other charges were started only there, and on another site its levels may differ.", "An electron that might trap itself beside it wasn't sought. Only the nearest neighbours are listed, so longer bonds may be left out.", "The remaining notes are on the crystal's structure and ground state.", "r²SCAN binds monovalent Cu in halides too weakly against divalent Cu and the metal, by 0.3 to 0.5 eV for each Cu atom in our tests against measurement. So it makes the real CuCl, CuBr and CuI unstable, and halides with less Cu too stable.", "r²SCAN+rVV10 puts Cu's and Ag's filled d levels too high, so such a compound's gap is typically 0.6 to 1.1 eV too narrow, and can close."], "caution": "Some of these results are doubtful; see the notes after them.", "structure": {"cell": {"a": 7.62, "b": 8.358, "c": 11.757, "alpha": 93.45, "beta": 91.34, "gamma": 109.84}, "sites": [["N", "2i", 0.1274, 0.4238, 0.3769], ["N", "2i", 0.2003, 0.22, 0.1219], ["H", "2i", 0.0173, 0.297, 0.0259], ["H", "2i", 0.0209, 0.1927, 0.4487], ["H", "2i", 0.0929, 0.888, 0.2863], ["H", "2i", 0.1167, 0.3822, 0.7706], ["H", "2i", 0.2057, 0.6509, 0.2997], ["H", "2i", 0.2273, 0.1561, 0.7989], ["H", "2i", 0.2631, 0.9471, 0.9321], ["H", "2i", 0.3068, 0.856, 0.6078], ["H", "2i", 0.4131, 0.0735, 0.3179], ["H", "2i", 0.4937, 0.0875, 0.1757], ["Cu", "2i", 0.3916, 0.4476, 0.4122], ["Cu", "2i", 0.4302, 0.4095, 0.0804], ["C", "2i", 0.0155, 0.715, 0.5991], ["C", "2i", 0.0283, 0.2005, 0.0805], ["C", "2i", 0.0704, 0.9719, 0.2251], ["C", "2i", 0.0872, 0.541, 0.3181], ["C", "2i", 0.092, 0.4769, 0.7199], ["C", "2i", 0.1064, 0.0512, 0.8212], ["C", "2i", 0.1275, 0.9344, 0.8945], ["C", "2i", 0.1994, 0.7423, 0.6319], ["C", "2i", 0.2212, 0.1073, 0.1936], ["C", "2i", 0.239, 0.6212, 0.6943], ["C", "2i", 0.4156, 0.1348, 0.2383], ["S", "2i", 0.4671, 0.6352, 0.7374], ["I", "2i", 0.3738, 0.6939, 0.0658], ["I", "2i", 0.3974, 0.2275, 0.563]], "relaxed_in": "r²SCAN+rVV10", "starting_structure": "a measured one from the Crystallography Open Database"}, "values": {"host_band_gap_eV": 2.78, "stable_charges": [0], "transition_levels": []}, "ground_state": {"method": "r²SCAN+rVV10", "program": "our DFT code", "energy_above_hull_meV_per_atom": 224, "magnetic_order": "none"}, "notes_on_the_results": {"notes": ["VASP then ran HSE06 on one of the defect's structures and on the perfect cell, with the atoms held. Those are the states that were stable in r²SCAN or might become so, and the hybrid hasn't tested any other charge. The valence-band top is the perfect cell's highest level, moved by r²SCAN's step from its k-point to the true top, and the gap of 2.8 eV is HSE06's by our DFT code. These values leave out spin–orbit coupling, which narrows the ground state's gap by 0.04 eV.", "The defect is neutral at every Fermi level, with no level found in the gap. No positive state was found to be stable in the gap. No negative state was found to be stable in the gap.", "Counting from the valence-band top, the study from r²SCAN+rVV10's energies, in the same gap, has no level in the gap.", "At a charge of 0, it has 2 C at 1.71 Å, where N had 2 C at 1.34 Å.", "HSE06 often makes so wide a gap too narrow, by a few tenths of an eV or, in the widest, by over 2 eV, so levels may lie further from one edge or both than is given, and one just inside the true gap may be missed."], "on_the_method": {"known_error": "This sort of defect wasn't checked systematically, but donors' levels deeper than 0.1 eV were 0.3 eV from measured ones on average, and anion vacancies' 0.5 eV."}}, "run_times": {"this_property": ["Our DFT code, r²SCAN single point, 2 runs (56 atoms): 11 s (18 k-points) and 24 s (60 k-points) on 16 vCPUs (AMD EPYC).", "Our DFT code, r²SCAN single point with band energies, 3 runs (56 atoms): from 30 s (18 k-points, bands at 64 k-points) to 48 s (32 k-points, bands at 4 k-points) on 16 vCPUs, summing to 1.8 min.", "Our DFT code, HSE06 single point with band energies (56 atoms, 18 k-points, bands at 3 k-points): 7.6 min on 32 vCPUs (Intel Xeon).", "Our DFT code, r²SCAN DFPT Γ-point phonons, permittivity and Born charges with their ground state (56 atoms, 24 k-points, further k-points of its own for the field's response): 13 min on 16 vCPUs (Intel Xeon).", "pydefect, finite-size charge corrections, 10 runs: 2 to 3 s each on 4 vCPUs (AMD EPYC), summing to 26 s.", "Its runs, timed or not, include those on the perfect crystal, and the semilocal search for the defect's structures."]}}